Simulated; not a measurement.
{"formula": "CeSbN", "space_group": "P4/nmm", "property": "orbital make-up of the electronic states", "method": {"name": "r²SCAN, with Löwdin's projections of the states", "program": "our DFT code", "known_error": "In our tests on 61 crystals, our DFT code and VASP agreed within 0.05 eV on a centre and 1 point on a share nine times in ten, but another choice of orbitals often changes a share by 10 to 60% of itself, and typically moves a centre by 0.1 eV, or by 0.3 for an early metal's d and 0.7 for a metal's p."}, "notes": ["Our DFT code projects the states on free atoms' orbitals, made orthogonal by Löwdin's method, and our own script averages over energy, so counts and shares are approximate.", "A shell's centre is the mean energy of the middle 80% of its filled states, over all its element's atoms, and its marks are the means around their 10% and 90% points. Its count includes its share of the bonds, so a formally empty shell has one too.", "What a shell has below the lowest energy that is counted, as in the 2s bands of N, O and F, is left out, so its count can be short.", "Energies are from the Fermi level, and states are counted down to −12 eV, or −17 for Sb 5s. A shell may have gaps between its marks, so its centre is a mean and needn't be a level. Weight in a distant band can pull a mark far out, and the centre too.", "Densities of states are of both spins, and are converged to about 5%, except beside narrow peaks and in dips. Those at the Fermi level are averaged over about 0.1 eV, so beside a steep edge they take in its tail.", "The rest of the states lies in shells that aren't named, such as most elements' outer s, or in no orbital, as between the atoms. Most metals' empty p shells aren't projected on, so their neighbours' counts and shares take in part of that weight.", "The d shell of Ce is wide enough to take in part of the neighbours' states, so its weight in the filled states and at the Fermi level can be too high.", "These states are calculated without spin–orbit coupling, which would split Ce 4f and Sb 5p.", "The remaining notes are on the crystal's structure and ground state.", "r²SCAN leaves the 4f electron of trivalent Ce at the Fermi level, which can make an insulator a metal. A partly filled 4f shell has several states in r²SCAN, and a calculation can end in one that is up to 0.1 eV per atom above the lowest."], "caution": "The crystal's structure or ground state is in some doubt; see the notes after the results.", "values": {"filled_shells": {"Ce 5d": {"electrons_per_atom": 1.8, "centre_eV": -3.36, "lower_mark_eV": -5.7, "upper_mark_eV": -2.0}, "Ce 4f": {"electrons_per_atom": 1.0, "centre_eV": -1.93, "lower_mark_eV": -3.4, "upper_mark_eV": -0.3}, "Sb 5s": {"electrons_per_atom": 1.7, "centre_eV": -9.34, "lower_mark_eV": -11.6, "upper_mark_eV": -4.6}, "Sb 5p": {"electrons_per_atom": 3.3, "centre_eV": -2.96, "lower_mark_eV": -6.8, "upper_mark_eV": -1.0}, "N 2p": {"electrons_per_atom": 3.7, "centre_eV": -3.05, "lower_mark_eV": -3.9, "upper_mark_eV": -1.9}}, "states_at_the_fermi_level_per_eV_per_atom": 0.47, "mean_states_per_eV_per_atom_in_ranges_from_the_fermi_level": {"−1.5 to 0 eV": 0.26, "−0.3 to 0 eV": 0.25, "0 to 0.3 eV": 3.0, "0 to 1.5 eV": 3.15}, "shares_at_the_fermi_level_percent": {"Ce 4f": 78, "Sb 5p": 14, "Ce 5d": 4, "Sb 5s": 2, "the rest": 2}, "states_at_the_fermi_level_per_eV_per_atom_of_its_element": {"Ce 5d": 0.064, "Ce 4f": 1.1, "Sb 5s": 0.029, "Sb 5p": 0.2, "N 2p": 0.005}}, "structure": {"origin_choice": 2, "cell": {"a": 4.109, "c": 7.788}, "sites": [["Ce", "2c", 0.25, 0.25, 0.1339], ["Sb", "2c", 0.25, 0.25, 0.5602], ["N", "2a", 0.75, 0.25, 0]], "relaxed_in": "r²SCAN", "starting_structure": "a calculated one from the Alexandria database"}, "ground_state": {"method": "r²SCAN", "program": "our DFT code", "energy_above_hull_meV_per_atom": 0, "magnetic_order": "none"}, "notes_on_the_results": {"notes": ["Within 1.5 eV of the Fermi level the density of states, per eV and atom and averaged over about 0.1 eV, is highest (9.06) at +0.35 eV. It stays above half of that from +0.23 to +0.58 eV. Within 1.5 eV of the Fermi level it is lowest (0.18) at −0.80 eV.", "The remaining notes are on the crystal's structure and ground state.", "Spin–orbit coupling takes the ground state's density of states at the Fermi level from 0.47 to 0.66 per eV per atom. So large a change may come from a sharp peak, and is then unreliable."]}, "run_times": {"this_property": ["Our DFT code, r²SCAN single point with density of states (6 atoms, 405 k-points, 2,304-point k-mesh for the density of states): 62 s on 4 vCPUs (Intel Xeon)."]}}